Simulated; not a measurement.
{"formula": "HfTe5", "space_group": "Cmcm", "property": "Bader charges", "method": {"name": "r²SCAN+rVV10, with Bader's analysis of the density", "program": "our DFT code", "known_error": "In our tests on over 100 crystals, our DFT code's and VASP's mean charges of an element differed by 0.01 e in the median, and by about 0.3 e at most, in perchlorates, where our DFT code's match a calculation with all the electrons."}, "notes": ["Sites are numbered by element in the order of the structure's list, and are given only where an element's atoms differ by 0.05 e or more.", "A Bader charge is not an oxidation state: in a salt it's usually smaller, and in an alloy it also counts how the atoms share the space.", "Our own script averages the atoms' charges, and gives any maximum of the density on a bond between two like atoms of a non-metal or metalloid to those atoms.", "Electrons between the atoms, as in an electride, count as an atom's unless the density has a maximum there.", "The values leave out spin–orbit coupling."], "caution": "The crystal's structure or ground state is in some doubt; see the notes after the results.", "structure": {"cell": {"a": 3.997, "b": 14.734, "c": 13.708}, "sites": [["Hf", "4c", 0, 0.1839, 0.25], ["Te", "4c", 0, 0.8334, 0.25], ["Te", "8f", 0, 0.289, 0.0657], ["Te", "8f", 0, 0.4294, 0.6495]], "relaxed_in": "r²SCAN+rVV10", "starting_structure": "a measured one from the Crystallography Open Database"}, "values": {"mean_charges_e": {"Hf": 1.75, "Te": -0.35}, "charges_of_unlike_sites_e": {"Te1": -0.59, "Te2": -0.15, "Te3": -0.43}, "mean_basin_volumes_Å3": {"Hf": 14.4, "Te": 36.9}}, "ground_state": {"method": "r²SCAN+rVV10", "program": "our DFT code", "energy_above_hull_meV_per_atom": 0, "magnetic_order": "none"}, "notes_on_the_results": {"notes": ["The remaining notes are on the crystal's structure and ground state.", "The ground state's bands, in r²SCAN+rVV10, touch or overlap only slightly, and that functional can close a real gap.", "Spin–orbit coupling takes the ground state's density of states at the Fermi level from 0.03 to 0.00 per eV per atom."]}, "run_times": {"this_property": ["Our DFT code, r²SCAN+rVV10 single point with Bader charges (12 atoms, 240 k-points): 25 s on 16 vCPUs (Intel Xeon)."]}}